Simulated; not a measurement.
{"formula": "Sr2NpTiO6", "space_group": "C2/m", "property": "relaxed structure and formation energy", "method": {"name": "r²SCAN+U (U = 1 eV on Np and 1.4 eV on Ti)", "program": "dft", "known_error": "On 18 oxides and halides of Np and Pu in our tests, each left out of the fit of its elements' energies, it missed measured formation enthalpies by 0.04 eV per atom on average, but, partly against estimated enthalpies, it put some halides 0.05 to 0.27 too low."}, "notes": ["The values with spin–orbit coupling rest on a further run, with no atom moved and the spins started along c. All the others leave it out.", "The hull is built from a list of measured and predicted phases of these elements, in the same method. Most of those were relaxed by a learned potential and then loosely by DFT, which in a few left the potential's cell as it was.", "The energies of the metals with a U, and of O₂, F₂ and Cl₂, each have a shift that is fitted to measured formation enthalpies.", "A label such as O1 counts that element's sites, in the structure's order.", "The formation energy is relative to fcc Sr (ferromagnetic in r²SCAN, unlike the real metal; the moments lower that metal by about 8 meV per Sr atom), Np's fitted energy, Ti's fitted energy and O₂'s fitted energy.", "Our list of phases has no other structure of this formula, so none was compared.", "The moments on neptunium are the spins alone, without the orbital moment, which opposes the spin and is usually as large or larger. The real moments on neptunium, and their order, may be quite different, or they may vanish.", "Neptunium has no stable isotope, so this crystal is radioactive.", "Its gap is called direct or indirect in the zone of the magnetic cell, which is twice as large as the crystal's primitive cell and folds its bands.", "The formation energy isn't corrected for spin–orbit coupling.", "In our tests on NpO₂ and PuO₂, the gap in r²SCAN+U was 0.9 to 1.4 eV too narrow (against the measured gaps in McCleskey et al., J. Appl. Phys. 113, 013515, 2013).", "With spin–orbit coupling a gap in r²SCAN+U is usually too narrow, so it needn't be nearer the real one than the gap without.", "r²SCAN+U can choose the wrong magnetic order, or give one to a crystal that really has none."], "caution": "Some of these results are doubtful; see the notes after them.", "values": {"formation_energy_eV_per_atom": -3.404, "energy_above_hull_meV_per_atom": 54, "band_gap_eV": 2.04, "gap_is_direct": false, "least_direct_gap_eV": 2.06, "density_g_per_cm3": 6.62, "volume_Å3_per_atom": 13.94, "magnetic_order": "antiferromagnetic", "kind_of_order_is_decided_in_this_method": true, "net_moment_μB_per_formula_unit": 0.0, "band_gap_with_spin_orbit_eV": 1.87, "dimensions_of_bonding": 3, "is_polar": false, "nearest_neighbours_Å": {"Ti–O": 1.98, "Np–O": 2.22, "Sr–O": 2.51}, "neighbours": {"Sr": "12 O (5 at 2.51 to 2.63 and 7 at 2.96 to 3.36 Å) [distorted SrO₁₂ cuboctahedron]", "Np": "6 O at 2.22 Å [NpO₆ octahedron, angles 87 to 93°]", "Ti": "6 O (4 at 1.98 and 2 at 1.99 Å) [TiO₆ octahedron]", "O1": "1 Ti at 1.99 Å, 1 Np at 2.22 Å and 3 Sr (1 at 2.51 and 2 at 2.96 Å)", "O2": "1 Ti at 1.98 Å, 1 Np at 2.22 Å and 4 Sr (2 at 2.60 to 2.63 and 2 at 3.17 to 3.28 Å)"}, "shortest_distances_of_other_pairs_Å": {"Sr–Ti": 3.5, "Sr–Np": 3.53}, "lowest_mixture_of_other_formulas": [{"formula": "Sr2TiO4", "space_group": "I4/mmm", "share_of_atoms": 0.7, "formation_energy_eV_per_atom": -3.37, "structure_is_from": "the Materials Project"}, {"formula": "NpO2", "space_group": "Fm-3m", "share_of_atoms": 0.3, "formation_energy_eV_per_atom": -3.662, "structure_is_from": "the Materials Project"}], "energy_above_that_mixture_meV_per_atom": 54}, "structure": {"cell": {"a": 9.992, "b": 5.81, "c": 5.862, "beta": 124.98}, "sites": [["Sr", "4i", 0.2472, 0, 0.7351], ["Np", "2a", 0, 0, 0], ["Ti", "2d", 0, 0.5, 0.5], ["O", "4i", 0.2659, 0, 0.1816], ["O", "8j", 0.047, 0.2622, 0.3138]], "relaxed_in": "r²SCAN+U (U = 1 eV on Np and 1.4 eV on Ti)", "before_relaxation": {"source": "a calculated one from the Open Quantum Materials Database", "space_group": "P-1", "cell": {"a": 5.782, "b": 5.807, "c": 5.842, "alpha": 60.31, "beta": 60.59, "gamma": 60.22}, "sites": [["Sr", "2i", 0.2419, 0.2485, 0.2642], ["Np", "1a", 0, 0, 0], ["Ti", "1h", 0.5, 0.5, 0.5], ["O", "2i", 0.2065, 0.322, 0.6908], ["O", "2i", 0.2304, 0.7928, 0.6791], ["O", "2i", 0.3547, 0.7357, 0.1802]]}}, "notes_on_the_results": {"notes": ["DFT reaches this structure both by itself and after a learned potential has taken the relaxation's first steps. No distortion of lower symmetry was looked for, except any that an order of spins or orbitals brings, so the crystal may be unstable against one.", "The crystal's relaxation began in space group P-1 with 10 atoms in the primitive cell, and ended within 0.03 Å of the higher symmetry of space group C2/m.", "Through its 12 O, Sr shares faces with 6 Sr, 4 Np and 4 Ti, and corners with 12 Sr. Through its 6 O, Np shares faces with 8 Sr, and corners with 6 Ti. Through its 6 O, Ti shares faces with 8 Sr, and corners with 6 Np.", "Occupations of the f and d shells' natural orbitals, out of 1 for each spin, with U = 1 eV on Np and 1.4 eV on Ti: Np, majority 0.99 × 3, 0.14 × 3, 0.00 and minority 0.11 × 3, 0.04 × 3, 0.00; Ti, 0.30 × 2, 0.17 × 2, 0.16 in both spins. These 5f orbitals are found without spin–orbit coupling, which would mix them, so the real states are combinations of them.", "The electrons with a U may settle in several states, and this is the lowest that a search found in this cell."]}, "run_times": {"relaxation_and_ground_state": ["The learned potential PET-OMat, first guess at the structure, which DFT may not use (10 atoms): 10 s on 4 vCPUs (AMD EPYC).", "r²SCAN+U single point, 12 runs: from 11 s (10 atoms, 4×4×4 k-mesh, light settings) to 2.2 min (10 atoms, 4×4×4 k-mesh, spin-polarised) on 4 vCPUs (Intel Xeon), summing to 15 min.", "r²SCAN+U single point, 5 runs (spin-polarised): from 23 s (20 atoms, 32 k-points, light settings) to 5.4 min (20 atoms, 160 k-points) on 16 vCPUs (Intel Xeon), summing to 8.5 min.", "r²SCAN+U search for the lowest filling of the orbitals, 3 runs (spin-polarised, light settings): from 38 s to 57 s (both of those: 10 atoms, 3×3×3 k-mesh) on 4 vCPUs (Intel Xeon), summing to 2.4 min.", "r²SCAN+U relaxation, 5 runs (spin-polarised): from 49 s (10 atoms, 48 k-points, 5 steps) to 18 min (20 atoms, 32 k-points, 11 steps) on 16 vCPUs (Intel Xeon), summing to 31 min.", "r²SCAN+U relaxation (20 atoms, 168 k-points, spin-polarised, 2 steps): 5.7 min on 32 vCPUs (Intel Xeon).", "r²SCAN+U single point with band energies, 4 runs (20 atoms, spin-polarised): from 22 s (24 k-points, bands at 10 k-points) to 2.9 min (192 k-points, bands at 144 k-points) on 16 vCPUs (Intel Xeon), summing to 7.2 min.", "r²SCAN+U+SOC single point with band energies, 2 runs (20 atoms, 24 k-points): 2.3 min (bands at 10 k-points) and 27 min (with a search for the band edges over many further k-points) on 16 vCPUs (Intel Xeon).", "Together these used 25 vCPU-hours."]}}